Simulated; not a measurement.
{"material": "amorphous Si₆₆Zr₂₃Zn₁₁ oxide", "nominal_atomic_percent": {"O": 65.4, "Si": 22.84, "Zn": 3.81, "Zr": 7.96}, "how_its_cells_were_made": "The learned potential PET-MAD-S 1.6 cooled 6 melts of about 101 atoms (starting temperature 3800 to 4400 K) at 83 to 98 K/ps, with its pressure corrected to DFT's, to 45% of their starting temperature, and then to 300 K in a few ps. VASP, in r²SCAN+rVV10 without spin, then relaxed each glass's atoms and volume at 0 K. Springs kept the hot anions from pairing. So fast a quench leaves more disorder than a real glass has, and the composition may really crystallise or unmix.", "cell": "Number 4 of 6. One cell's values scatter about the glass's.", "atoms_in_the_cell": {"O": 65, "Si": 23, "Zn": 3, "Zr": 8}, "structure": {"method": "A learned potential's quench, last relaxed in r²SCAN+rVV10 by our DFT code.", "cubic_cell_side_angstrom": 11.095, "positions_angstrom": {"O": [[0.02, 5.15, 3.72], [7.96, 8.24, 2.8], [7.24, 4.83, 10.67], [9.88, 6.76, 6.82], [4.87, 3.6, 10.65], [2.69, 0.65, 3.24], [1.84, 9.32, 1.36], [1.19, 1.67, 10.5], [3.31, 3.33, 8.55], [0.75, 9.02, 3.8], [0.27, 0.08, 2.42], [8.38, 5.9, 4.07], [4.65, 10.18, 7.82], [3.08, 8.23, 8.55], [9.02, 3.57, 3.77], [8.37, 7.93, 0.14], [7.48, 6.92, 7.99], [3.77, 3.69, 3.48], [2.44, 6.12, 4.56], [10.83, 2.91, 7.13], [1.38, 6.26, 7.05], [4.99, 8.01, 6.56], [1.02, 0.66, 8.04], [5.26, 1.51, 8.45], [9.52, 0.7, 7.21], [8.97, 9.05, 7.63], [2.96, 5.38, 10.2], [5.96, 4.04, 1.84], [5.15, 3.43, 6.72], [10.05, 2.24, 0.72], [2.27, 5.16, 1.74], [6.2, 3.0, 4.23], [7.08, 2.26, 0.15], [4.28, 10.38, 1.82], [1.07, 6.78, 0.07], [5.53, 8.18, 9.33], [3.92, 5.72, 6.4], [0.96, 10.17, 9.94], [7.94, 8.01, 5.5], [8.22, 2.98, 6.77], [0.28, 7.94, 8.79], [3.28, 1.46, 6.66], [6.17, 8.64, 0.91], [0.68, 4.16, 11.02], [0.48, 8.76, 6.43], [6.56, 5.4, 6.11], [3.78, 8.59, 0.11], [9.36, 10.87, 9.85], [4.98, 1.67, 2.34], [9.62, 5.9, 9.97], [5.92, 7.08, 4.03], [9.49, 5.42, 1.74], [3.62, 8.01, 2.86], [3.21, 0.33, 9.65], [1.99, 3.9, 5.81], [2.88, 9.15, 5.39], [5.11, 5.27, 8.59], [0.9, 2.29, 4.2], [1.32, 2.5, 1.86], [8.09, 10.47, 1.22], [5.55, 10.56, 10.27], [4.95, 10.95, 4.37], [10.51, 8.67, 1.5], [1.07, 0.01, 5.45], [9.13, 2.45, 9.21]], "Si": [[7.51, 7.34, 4.1], [9.58, 4.99, 3.3], [1.8, 5.31, 0.25], [9.4, 2.27, 7.6], [7.75, 8.9, 1.33], [4.3, 0.38, 3.02], [0.48, 9.54, 2.29], [3.42, 9.04, 1.7], [4.08, 4.41, 9.53], [6.33, 3.69, 0.29], [4.24, 2.41, 7.55], [5.3, 5.03, 6.98], [1.24, 1.26, 2.99], [0.21, 7.36, 7.26], [8.47, 7.65, 7.0], [1.62, 0.5, 9.52], [2.34, 5.44, 6.05], [0.47, 2.64, 0.46], [1.3, 9.53, 5.24], [5.33, 9.0, 10.71], [4.7, 0.14, 9.08], [4.59, 8.51, 8.0], [5.2, 3.15, 2.98]], "Zn": [[7.65, 6.58, 9.79], [8.97, 4.15, 9.94], [3.97, 10.78, 5.93]], "Zr": [[10.04, 6.84, 0.53], [1.18, 1.91, 6.26], [1.84, 4.26, 3.49], [4.12, 7.47, 4.74], [1.81, 8.37, 10.04], [10.28, 10.31, 8.26], [8.6, 0.99, 0.07], [7.61, 3.91, 5.17]]}}, "density": {"method": "The volume that VASP's r²SCAN+rVV10 gave after the learned potential's quench.", "known_error": "It was 4% from the measured density (root mean square) in 45 oxide glasses and dense films.", "g_per_cm3": 3.18}, "thermal_conductivity": {"method": "Calculated by the harmonic theory of Allen and Feldman, in r²SCAN+rVV10 without spin, by our plane-wave PAW DFT code. That relaxed the cell's atoms again at its volume, to 0.003 eV/Å, and found its force constants by perturbation theory, at 500 eV and Γ. They were interpolated to 4×4×4 wavevectors, with the long-ranged forces of the Born charges. A mode's diffusivity sums its couplings to the others by the heat flux, and we gave that sum's delta function a Gaussian's standard deviation of 1.4 meV, which is four spacings of the lower half of the modes. The modes have Bose–Einstein statistics, and the structure is frozen at every temperature. Anharmonicity, the long free paths of sound waves, any electrons' heat and a film's interfaces are left out.", "known_error": "It usually reads low, and it failed its check on films. For about 55 bulk oxide glasses at room temperature, it gave a median 0.8 of the measured value, and 0.65 to 1.1 for eight in ten. About a quarter of those were measured as diffusivities, which we multiplied by our own heat capacities. For 19 oxide and nitride films the median was 0.8 too, but that range was 0.5 to 1.6, and it predicted the changes between one laboratory's films no better than assuming none. In–Zn and In–Ga–Zn oxides read 0.45 to 0.75, and no oxide of Hf or Zr could be checked. Other temperatures are nearly unchecked, and the cold values can be much lower still, as Si₃N₄'s was at 100 K.", "at_300_k_w_per_m_k": 0.726, "along_x_y_and_z_at_300_k_w_per_m_k": [0.685, 0.694, 0.8], "by_temperature_w_per_m_k": {"100 K": 0.4, "150 K": 0.529, "200 K": 0.616, "250 K": 0.678, "300 K": 0.726, "400 K": 0.795, "500 K": 0.839, "600 K": 0.869}}, "dielectric_response": {"method": "Perturbation theory in r²SCAN+rVV10 by our DFT code, on a shifted 2×2×2 mesh, with the ions' part from the harmonic modes at Γ. One soft mode can dominate that part in a cell.", "known_error": "These weren't themselves checked against measurements. In 356 oxide cells both constants were a median 2% above those of a method in VASP, whose static constant erred by about 25% against measured oxides. That one was 1.6 to 1.8 times too high for five of nine films with much La or Zr, and only 0.4 to 0.6 of the four highest measured constants, those of Nb₂O₅, SrTa₂O₆, LaLuO₃ and a bismuth borate.", "electronic_dielectric_constant": 2.77, "static_dielectric_constant": 7.29, "mean_born_charges_e": {"O": -1.86, "Si": 3.4, "Zn": 2.0, "Zr": 4.59}}, "run_times": ["r²SCAN+rVV10 relaxation, perturbation theory with a field and Allen–Feldman sums in our DFT code (99 atoms): 442 s on 16 vCPUs (AMD EPYC)."]}